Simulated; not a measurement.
{"series": "Loss of Me from MCpMe3 as a radical, in the gas", "what_changes": "the central atom, M", "about": "These values are gathered from the members' own records, and the series may have further members that aren't given here. A pair of members is compared in the methods that have both. The methods disagree on it if two put it in opposite orders, each by more than any stated margin, and it's otherwise too close to tell if one is within that margin. Signs are counted likewise. A percentage is null where the mean size is within the margin. Agreement between methods doesn't show that they're right.", "quantities": [{"quantity": "the reaction's enthalpy at 298 K, in kJ/mol", "methods_and_checks": [{"for": ["TiCpMe3", "ZrCpMe3", "HfCpMe3", "PtCpMe3"], "about": "Single points, in Gaussian bases, on PBE0-D3(BJ) structures, with shared vibrational and spin–orbit terms. CCSD(T) is in a triple-zeta basis, with MP2's correction to quadruple zeta. A member may never have been made. The check that follows covers only the members that are marked as within it. On 30 measured transition metals' bond enthalpies (nearly all to F, Cl or methyl, and none of them to Zr or Hf), ωB97M-V is off by a mean of 18 kJ/mol (4.8%), and passes the marks that were set beforehand."}, {"for": ["SiCpMe3", "GeCpMe3", "SnCpMe3"], "about": "Single points, in Gaussian bases, on PBE0-D3(BJ) structures, with shared vibrational and spin–orbit terms. CCSD(T) is in a triple-zeta basis, with MP2's correction to quadruple zeta. A member may never have been made. The check that follows covers only the members that are marked as within it. On 36 measured main-group bond enthalpies (nearly all to H, halogens or alkyls, and none of them to Ga or In), ωB97M-V is off by a mean of 10 kJ/mol (3.1%), and passes the marks that were set beforehand."}], "members": [{"member": "TiCpMe3", "note": "It's within the check.", "ωB97M-V": 226.3, "PBE0-D3(BJ)": 227.2, "r²SCAN-D4": 236.3, "ωB97M(2)": 241.1, "CCSD(T)": 242.3}, {"member": "ZrCpMe3", "ωB97M-V": 304.2, "PBE0-D3(BJ)": 293.3, "r²SCAN-D4": 282.9, "ωB97M(2)": 304.1, "CCSD(T)": 301.6}, {"member": "HfCpMe3", "ωB97M-V": 332.3, "PBE0-D3(BJ)": 318.6, "r²SCAN-D4": 307.8, "ωB97M(2)": 332.8, "CCSD(T)": 326.2}, {"member": "PtCpMe3", "ωB97M-V": 215.8, "PBE0-D3(BJ)": 212.0, "r²SCAN-D4": 201.8, "ωB97M(2)": 230.4, "CCSD(T)": 225.7}, {"member": "SiCpMe3", "note": "It's within the check.", "ωB97M-V": 395.1, "PBE0-D3(BJ)": 370.9, "r²SCAN-D4": 354.2, "ωB97M(2)": 392.2, "CCSD(T)": 383.1}, {"member": "GeCpMe3", "note": "It's within the check.", "ωB97M-V": 333.8, "PBE0-D3(BJ)": 322.9, "r²SCAN-D4": 304.5, "ωB97M(2)": 340.3, "CCSD(T)": 336.0}, {"member": "SnCpMe3", "note": "It's within the check.", "ωB97M-V": 287.5, "PBE0-D3(BJ)": 275.6, "r²SCAN-D4": 254.1, "ωB97M(2)": 291.5, "CCSD(T)": 286.4}], "agreement": {"margin": 4.0, "all methods": {"on_each_member's_sign": {"agree": 7, "disagree": 0}, "on_each_pair's_order": {"agree": 20, "disagree": 0, "too_close_to_tell": 1}}, "PBE0-D3(BJ) against ωB97M-V": {"on_each_member's_sign": {"agree": 7, "disagree": 0}, "on_each_pair's_order": {"agree": 20, "disagree": 0, "too_close_to_tell": 1}, "mean_difference": -10.6, "mean_absolute_difference_as_percent_of_the_mean_size": 3.6, "mean_absolute_difference_in_changes_between_members_as_percent_of_their_mean_size": 12.0}, "r²SCAN-D4 against ωB97M-V": {"on_each_member's_sign": {"agree": 7, "disagree": 0}, "on_each_pair's_order": {"agree": 20, "disagree": 0, "too_close_to_tell": 1}, "mean_difference": -21.9, "mean_absolute_difference_as_percent_of_the_mean_size": 8.3, "mean_absolute_difference_in_changes_between_members_as_percent_of_their_mean_size": 25.0}, "ωB97M(2) against ωB97M-V": {"on_each_member's_sign": {"agree": 7, "disagree": 0}, "on_each_pair's_order": {"agree": 20, "disagree": 0, "too_close_to_tell": 1}, "mean_difference": 5.34, "mean_absolute_difference_as_percent_of_the_mean_size": 2.1, "mean_absolute_difference_in_changes_between_members_as_percent_of_their_mean_size": 11.1}, "CCSD(T) against ωB97M-V": {"on_each_member's_sign": {"agree": 7, "disagree": 0}, "on_each_pair's_order": {"agree": 20, "disagree": 0, "too_close_to_tell": 1}, "mean_difference": 0.9, "mean_absolute_difference_as_percent_of_the_mean_size": 2.4, "mean_absolute_difference_in_changes_between_members_as_percent_of_their_mean_size": 15.1}}}, {"quantity": "the length of the bond that breaks, in Å", "methods_and_checks": ["Relaxed in PBE0-D3(BJ), in the DFT code. On 33 measured gas-phase bond lengths, PBE0-D3(BJ) is off by a mean of 0.009 Å (0.5%), and passes the marks that were set beforehand."], "members": [{"member": "TiCpMe3", "PBE0-D3(BJ)": 2.082}, {"member": "ZrCpMe3", "PBE0-D3(BJ)": 2.234}, {"member": "HfCpMe3", "PBE0-D3(BJ)": 2.213}, {"member": "PtCpMe3", "PBE0-D3(BJ)": 2.051}, {"member": "SiCpMe3", "PBE0-D3(BJ)": 1.874}, {"member": "GeCpMe3", "PBE0-D3(BJ)": 1.951}, {"member": "SnCpMe3", "PBE0-D3(BJ)": 2.148}]}]}